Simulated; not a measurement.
{"material": "amorphous Ge₃₀Se₇₀", "nominal_atomic_percent": {"Ge": 30.0, "Se": 70.0}, "how_its_cells_were_made": "A learned potential (a NEP) cooled 6 melts of about 100 atoms (starting temperature 1200 K) at 0.7 K/ps, under 0.3 GPa, and another, PET-MAD, annealed them. VASP, in r²SCAN+rVV10 without spin, then relaxed each glass's atoms and volume at 0 K. The melts were cooled under a load, which was chosen to bring six trial glasses near their measured densities. So fast a quench leaves more disorder than a real glass has, and the composition may really crystallise or unmix.", "cell": "Number 3 of 6. One cell's values scatter about the glass's.", "atoms_in_the_cell": {"Ge": 30, "Se": 70}, "structure": {"method": "A learned potential's quench, last relaxed in r²SCAN+rVV10 by our DFT code.", "cubic_cell_side_angstrom": 14.603, "positions_angstrom": {"Ge": [[6.8, 11.23, 8.4], [14.44, 12.59, 9.86], [1.18, 3.09, 1.38], [1.57, 6.85, 11.88], [10.45, 5.24, 9.74], [6.09, 0.17, 8.93], [12.17, 7.67, 7.83], [9.02, 0.61, 14.54], [2.53, 0.39, 8.12], [8.7, 7.95, 7.57], [13.13, 6.82, 10.86], [10.26, 11.82, 0.55], [4.15, 2.94, 14.13], [0.48, 6.5, 5.83], [6.1, 9.42, 12.86], [7.09, 9.71, 4.77], [2.47, 5.74, 9.09], [13.55, 5.78, 2.58], [0.7, 8.97, 3.21], [10.49, 2.6, 12.2], [5.21, 6.06, 12.98], [4.93, 3.33, 7.95], [13.87, 14.15, 6.73], [5.12, 12.36, 11.26], [12.48, 12.07, 12.89], [9.17, 1.94, 3.58], [3.45, 0.25, 1.76], [11.13, 0.72, 6.1], [12.2, 3.0, 0.73], [1.83, 11.77, 2.66]], "Se": [[12.39, 13.33, 10.87], [14.27, 7.68, 12.94], [7.15, 11.38, 12.02], [8.41, 5.85, 8.67], [2.11, 7.51, 4.43], [10.58, 10.61, 13.13], [1.82, 2.55, 13.78], [1.43, 4.81, 7.15], [0.93, 5.42, 1.36], [6.22, 5.88, 0.51], [11.54, 5.13, 1.46], [12.47, 0.96, 8.04], [13.22, 8.12, 2.49], [0.13, 11.41, 13.12], [4.55, 14.16, 7.21], [4.92, 0.69, 14.55], [6.92, 7.71, 6.02], [5.14, 0.12, 11.09], [12.73, 2.67, 13.06], [13.56, 4.98, 4.8], [8.85, 14.2, 3.96], [3.67, 12.18, 13.07], [10.89, 6.06, 11.88], [6.99, 2.33, 8.57], [3.74, 9.8, 13.12], [9.8, 0.32, 12.37], [9.15, 4.01, 13.57], [12.59, 14.03, 4.74], [3.07, 2.46, 9.12], [6.66, 4.39, 4.96], [10.67, 1.29, 1.63], [5.39, 9.29, 3.16], [9.06, 10.93, 4.13], [4.86, 5.51, 8.88], [10.31, 10.16, 2.29], [7.29, 3.27, 2.97], [4.59, 4.4, 1.39], [5.08, 3.82, 12.14], [1.28, 0.63, 6.13], [1.45, 4.67, 10.94], [0.49, 10.6, 10.96], [10.25, 2.86, 9.88], [12.23, 13.17, 0.4], [13.85, 1.97, 2.07], [4.6, 11.09, 9.33], [1.43, 14.35, 10.13], [9.06, 14.2, 6.31], [3.12, 6.91, 13.7], [2.81, 2.25, 2.91], [6.45, 7.46, 11.53], [8.43, 9.68, 9.19], [14.17, 11.97, 7.61], [1.53, 13.59, 1.16], [10.62, 2.88, 5.16], [12.22, 5.3, 8.16], [14.22, 8.41, 6.87], [4.94, 13.57, 3.1], [2.29, 7.97, 9.87], [7.54, 2.43, 14.44], [4.62, 3.38, 5.59], [2.16, 9.72, 1.49], [0.04, 11.1, 4.06], [7.5, 9.13, 0.18], [7.9, 13.24, 9.12], [8.24, 13.16, 0.8], [10.58, 8.22, 6.19], [3.32, 12.44, 4.35], [11.85, 8.81, 9.82], [6.45, 11.59, 6.08], [6.24, 10.65, 1.47]]}}, "density": {"method": "The volume that VASP's r²SCAN+rVV10 gave after the learned potential's quench.", "known_error": "It was about 4% under the measured density in 32 chalcogenide glasses and films.", "g_per_cm3": 4.11}, "thermal_conductivity": {"method": "Calculated by the harmonic theory of Allen and Feldman, in r²SCAN+rVV10 without spin, by our plane-wave PAW DFT code. That relaxed the cell's atoms again at its volume, to 0.003 eV/Å, and found its force constants by perturbation theory, at 300 eV and Γ. They were interpolated to 4×4×4 wavevectors, with the long-ranged forces of the Born charges. A mode's diffusivity sums its couplings to the others by the heat flux, and we gave that sum's delta function a Gaussian's standard deviation of 0.4 meV, which is four spacings of the lower half of the modes. The modes have Bose–Einstein statistics, and the structure is frozen at every temperature. Anharmonicity, the long free paths of sound waves, any electrons' heat and a film's interfaces are left out.", "known_error": "It usually reads low, and it failed its check on changes. For about 35 chalcogenide glasses and films at room temperature, it gave a median of about 0.75 of the measured value, and 0.6 to 1.15 for eight in ten. Most bulk selenides read about 0.7, as did Ge₂Sb₂Te₅, the best-measured film, while one laboratory's films and two Te-rich glasses mostly read high. It followed the changes among bulk Ge–Ga–Se glasses, but among like tellurides it did worse than assuming none. Other temperatures are unchecked, and many such glasses soften or crystallise below 600 K.", "at_300_k_w_per_m_k": 0.157, "along_x_y_and_z_at_300_k_w_per_m_k": [0.149, 0.158, 0.165], "by_temperature_w_per_m_k": {"100 K": 0.136, "150 K": 0.147, "200 K": 0.153, "250 K": 0.156, "300 K": 0.157, "400 K": 0.159, "500 K": 0.16, "600 K": 0.16}}, "dielectric_response": {"method": "Perturbation theory in r²SCAN+rVV10 by our DFT code, on one shifted k-point, with the ions' part from the harmonic modes at Γ. One soft mode can dominate that part in a cell.", "known_error": "These weren't checked against measurements, and defect levels in a quenched cell's gap can inflate them. In 99 chalcogenide cells the electronic constant was a median 6% above that of a method in VASP, and the static one 9%.", "electronic_dielectric_constant": 6.21, "static_dielectric_constant": 8.74, "mean_born_charges_e": {"Ge": 2.43, "Se": -1.04}}, "run_times": ["r²SCAN+rVV10 relaxation, perturbation theory with a field and Allen–Feldman sums in our DFT code (100 atoms): 1,067 s on 16 vCPUs (AMD EPYC)."]}